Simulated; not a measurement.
{"formula": "ZrMoSi", "space_group": "Pnma", "property": "electric field gradients and quadrupole couplings", "method": {"name": "r²SCAN", "program": "dft", "known_error": "In our tests on 74 crystals, 83 quadrupole couplings of various elements lay typically 10% from the measured ones, and within 25% four times in five, though small ones can be far off."}, "notes": ["The gradients are for atoms at rest. Vzz is the tensor's principal value of largest size. A coupling is the size of eQVzz/h, for the isotope's tabulated quadrupole moment Q (Stone, IAEA, INDC(NDS)-0833, 2021)."], "caution": "Some of these results are doubtful; see the notes after them.", "values": {"sites": {"Zr": {"Vzz_1e21_V_per_m2": 2.72, "asymmetry": 0.17, "isotope": "91Zr", "quadrupole_coupling_size_MHz": 11.6, "highest_NQR_line_MHz": 3.45}, "Mo": {"Vzz_1e21_V_per_m2": 6.43, "asymmetry": 0.94, "Vzz_axis": "along b", "isotope": "95Mo", "quadrupole_coupling_size_MHz": 3.42, "highest_NQR_line_MHz": 0.914}, "Si": {"Vzz_1e21_V_per_m2": -1.44, "asymmetry": 0.39}}}, "structure": {"cell": {"a": 6.979, "b": 3.526, "c": 8.219}, "sites": [["Zr", "4c", 0.0432, 0.25, 0.1679], ["Mo", "4c", 0.131, 0.25, 0.561], ["Si", "4c", 0.2569, 0.25, 0.8631]], "relaxed_in": "r²SCAN", "starting_structure": "a calculated one from the Materials Project"}, "ground_state": {"method": "r²SCAN", "program": "dft", "energy_above_hull_meV_per_atom": 0, "magnetic_order": "none"}, "notes_on_the_results": {"notes": ["By Löwdin's projections, Mo's d orbitals hold 5.38 electrons, and dxy + dx²−y² − (dxz + dyz)/2 − dz² is +0.06, with z along the axis of Vzz. These counts move charge from anions to cations, so they compare only between sites with like neighbours, and to about 0.03 electron. A positive imbalance makes Vzz more positive, but uneven p orbitals, which aren't counted, often outweigh it.", "At Zr and Si, a coarser mesh of k-points may change the gradient by up to a quarter, or by 0.04 × 10²¹ V/m² where it is small.", "Where the asymmetry is near 1, Vzz's sign and axis say little."]}, "run_times": {"this_property": ["r²SCAN single point with electric field gradients (12 atoms, 924 k-points): 16 s on 16 vCPUs (Intel Xeon).", "r²SCAN single point with electric field gradients (12 atoms, 432 k-points): 12 s on 4 vCPUs (AMD EPYC).", "r²SCAN single point (12 atoms, 432 k-points): 19 s on 4 vCPUs (AMD EPYC).", "Together these used 6.3 vCPU-minutes."]}}